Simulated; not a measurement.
{"formula": "CaYIrPd", "space_group": "F-43m", "property": "optical response and colour of a metal", "method": {"name": "r²SCAN", "program": "dft", "known_error": "In our tests on 21 metals, its reflectance near 633 nm missed the measured one by 4 percentage points in the median, but by 19 to 28 in copper, TiN and AuAl₂, and in an earlier test by 38 in VN."}, "notes": ["The spectrum is that of independent particles, without local fields or spin–orbit coupling. The free electrons' damping isn't calculated, but taken as 0.1 eV. The transitions between bands are smeared by 0.1 eV, and their lifetimes, which would smooth peaks and dips, are left out.", "A reflectance is a flat surface's at normal incidence, and the colour is that of its mirror reflection in daylight. They and ε are means over polarisations. The film is free-standing and has that mean ε, and the sunlight is AM1.5G. The sphere is far smaller than the wavelength, and a value for a range is a mean over photon energy.", "The lowest plasmon is taken as the first energy at which ε₁ rises through zero with an ε₂ under 2, or under 5 if that zero is sharp. The strongest peak of energy loss can lie far higher. Over 8 eV ε₁ often grazes zero, so the plasmon can be many eV wide, and another zero could have counted. Its energy hasn't been tested against measurement."], "structure": {"cell": {"a": 6.873}, "sites": [["Ca", "4a", 0, 0, 0], ["Y", "4b", 0.5, 0.5, 0.5], ["Ir", "4c", 0.25, 0.25, 0.25], ["Pd", "4d", 0.75, 0.75, 0.75]], "relaxed_in": "r²SCAN", "starting_structure": "a calculated one from the Alexandria database"}, "values": {"unscreened_plasma_energy_of_free_electrons_eV": 2.26, "lowest_plasmon_eV": 10.65, "interband_onset_eV": null, "reflectance_percent": {"450 nm": 47, "550 nm": 61, "633 nm": 66, "650 nm": 66}, "permittivity_at_633_nm": {"ε1": -10, "ε2": 14}, "interband_ε2": {"0.5 eV": 143, "0.75 eV": 67, "1 eV": 43, "1.25 eV": 36, "1.5 eV": 30, "2 eV": 14, "3 eV": 6.9, "5 eV": 8.7}, "plasmonic_quality_−ε1/ε2_at_633_nm": 0.72, "colour_CIELAB": {"L*": 82, "a*": -1, "b*": 13, "C*": 13}, "sunlight_absorbed_by_an_opaque_piece_percent": 35, "daylight_through_a_10_nm_film_percent": 35, "absorption_of_a_small_sphere_in_water_um2_per_um3": {"400 to 700 nm": 27, "700 to 1350 nm": 4.1}, "mean_interband_ε2_from_800_to_2500_nm": 55}, "ground_state": {"method": "r²SCAN", "program": "dft", "energy_above_hull_meV_per_atom": 77, "magnetic_order": "none"}, "notes_on_the_results": {"notes": ["The mean ε₁ first rises through zero at 3.35 eV, but with an ε₂ of 6.7 that is too damped to count as a plasmon. The lowest zero that is sharp, or has little loss, is the plasmon at 10.65 eV.", "Up to 8 eV, the mean ε₂ of the transitions between bands has local peaks of 11 at 5.2 eV and 8.4 at 6.2 eV. It is already over 1 at 0.3 eV, the lowest energy that is looked at, so no onset is given. A clear window, in which it stays under 1 just above the plasmon, is looked for only where the plasmon lies under 5 eV.", "Between 0.5 and 5 eV, a small sphere of it in water absorbs with its most prominent peak at 4.60 eV, where its cross-section for each volume is 47 μm² per μm³ and ε is 1.5 + 6.8i. The sphere's plasmon needs ε₁ near −3.5 and a small ε₂."]}, "run_times": {"this_property": ["r²SCAN single point with independent-particle optics (4 atoms, 9×9×9 k-mesh, 74 bands, k·p interpolation between the k-points): 36 s on 4 vCPUs (AMD EPYC)."]}}